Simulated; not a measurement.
{"formula": "Mg3Rh5Si2", "space_group": "P4/mbm", "property": "optical response and colour of a metal", "method": {"name": "r²SCAN", "program": "dft", "known_error": "In our tests on 21 metals, its reflectance near 633 nm missed the measured one by 4 percentage points in the median, but by 19 to 28 in copper, TiN and AuAl₂, and in an earlier test by 38 in VN."}, "notes": ["The spectrum is that of independent particles, without local fields or spin–orbit coupling. The free electrons' damping isn't calculated, but taken as 0.1 eV. The transitions between bands are smeared by 0.1 eV, and their lifetimes, which would smooth peaks and dips, are left out.", "A reflectance is a flat surface's at normal incidence, and the colour is that of its mirror reflection in daylight. They and ε are means over polarisations. The film is free-standing and has that mean ε, and the sunlight is AM1.5G. The sphere is far smaller than the wavelength, and a value for a range is a mean over photon energy.", "The lowest plasmon is taken as the first energy at which ε₁ rises through zero with an ε₂ under 2, or under 5 if that zero is sharp. The strongest peak of energy loss can lie far higher. Over 8 eV ε₁ often grazes zero, so the plasmon can be many eV wide, and another zero could have counted. Its energy hasn't been tested against measurement."], "values": {"unscreened_plasma_energy_of_free_electrons_eV": 3.19, "least_unscreened_plasma_energy_over_polarisations_eV": 2.51, "polarisation_of_plasmon_and_onset": "along c", "lowest_plasmon_eV": 19.28, "interband_onset_eV": null, "reflectance_percent": {"450 nm": 48, "550 nm": 54, "633 nm": 57, "650 nm": 58}, "permittivity_at_633_nm": {"ε1": -3.7, "ε2": 17}, "interband_ε2": {"0.5 eV": 79, "0.75 eV": 43, "1 eV": 28, "1.25 eV": 22, "1.5 eV": 20, "2 eV": 16, "3 eV": 8.7, "5 eV": 6.2}, "plasmonic_quality_−ε1/ε2_at_633_nm": 0.22, "colour_CIELAB": {"L*": 78, "a*": 1, "b*": 6, "C*": 6}, "sunlight_absorbed_by_an_opaque_piece_percent": 42, "daylight_through_a_10_nm_film_percent": 31, "width_of_hyperbolic_range_eV": 0.0, "absorption_of_a_small_sphere_in_water_um2_per_um3": {"400 to 700 nm": 22, "700 to 1350 nm": 5.9}, "mean_interband_ε2_from_800_to_2500_nm": 35}, "structure": {"cell": {"a": 9.646, "c": 3.192}, "sites": [["Mg", "2a", 0, 0, 0], ["Mg", "4g", 0.1717, 0.6717, 0], ["Rh", "2c", 0, 0.5, 0.5], ["Rh", "8j", 0.0719, 0.2081, 0.5], ["Si", "4g", 0.37, 0.87, 0]], "relaxed_in": "r²SCAN", "starting_structure": "a calculated one from the Alexandria database"}, "ground_state": {"method": "r²SCAN", "program": "dft", "energy_above_hull_meV_per_atom": 54, "magnetic_order": "none"}, "notes_on_the_results": {"notes": ["The free electrons' plasma energy is 3.19 eV (2.5 across c and 4.2 along c). The plasmon is given for light polarised along c, where the crystal conducts best. That polarisation's ε₁ first rises through zero at 4.26 eV, but with an ε₂ of 5.4 that is too damped to count as a plasmon. The lowest zero that is sharp, or has little loss, is the plasmon at 19.28 eV.", "For light polarised along c, the ε₂ of the transitions between bands is already over 1 at 0.3 eV, the lowest energy that is looked at, so no onset is given. A clear window, in which it stays under 1 just above the plasmon, is looked for only where the plasmon lies under 5 eV.", "At 633 nm, by axis, ε is −0.65 + 19i across c and −9.8 + 13i along c. Depending on the polarisation, it reflects 53% across c and 65% along c, a contrast of 12 points.", "The absorption of a small sphere of it in water has no strong, clear peak between 0.5 and 5 eV, but rises to 54 μm² per μm³ by 5 eV. The sphere's plasmon needs ε₁ near −3.5 and a small ε₂.", "From 3.65 eV to 4.25 eV, ε₁ is negative for one polarisation and positive for another, and that is the widest of several such stretches. But to count as hyperbolic it has to be larger in size than ε₂ in both, and no such range is 0.05 eV wide. Within that stretch it comes nearest at 4.09 eV, where ε is 0.76 + 5.9i across c and −0.76 + 5.9i along c."]}, "run_times": {"this_property": ["r²SCAN single point with independent-particle optics (20 atoms, 224 k-points, 112-point k-mesh for the optics, 267 bands, k·p interpolation between the k-points): 7.0 min on 4 vCPUs (Intel Xeon)."]}}